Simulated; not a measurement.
{"formula": "BiN3S4Cl4", "space_group": "P-1", "property": "Bader charges", "method": {"name": "r²SCAN+rVV10, with Bader's analysis of the density", "program": "our DFT code", "known_error": "In our tests on over 100 crystals, our DFT code's and VASP's mean charges of an element differed by 0.01 e in the median, and by about 0.3 e at most, in perchlorates, where our DFT code's match a calculation with all the electrons."}, "notes": ["Sites are numbered by element in the order of the structure's list, and are given only where an element's atoms differ by 0.05 e or more.", "A Bader charge is not an oxidation state: in a salt it's usually smaller, and in an alloy it also counts how the atoms share the space.", "Our own script averages the atoms' charges, and gives any maximum of the density on a bond between two like atoms of a non-metal or metalloid to those atoms.", "The values leave out spin–orbit coupling."], "caution": "The crystal's structure or ground state is in some doubt; see the notes after the results.", "structure": {"cell": {"a": 7.429, "b": 9.281, "c": 9.211, "alpha": 67.52, "beta": 86.85, "gamma": 76.38}, "sites": [["Bi", "2i", 0.2447, 0.0386, 0.3819], ["N", "2i", 0.0522, 0.5745, 0.3254], ["N", "2i", 0.1081, 0.6921, 0.0176], ["N", "2i", 0.4142, 0.5677, 0.3139], ["S", "2i", 0.0274, 0.3549, 0.8492], ["S", "2i", 0.2438, 0.5334, 0.4139], ["S", "2i", 0.3045, 0.7121, 0.9594], ["S", "2i", 0.4985, 0.6325, 0.1482], ["Cl", "2i", 0.1178, 0.7825, 0.6155], ["Cl", "2i", 0.146, 0.9496, 0.1777], ["Cl", "2i", 0.3071, 0.3031, 0.1646], ["Cl", "2i", 0.4046, 0.1203, 0.6239]], "relaxed_in": "r²SCAN+rVV10", "starting_structure": "a measured one from the Crystallography Open Database"}, "values": {"mean_charges_e": {"Bi": 1.74, "N": -1.6, "S": 1.39, "Cl": -0.63}, "charges_of_unlike_sites_e": {"S1": 1.82, "S2": 1.83, "S3": 1.01, "S4": 0.92}, "mean_basin_volumes_Å3": {"Bi": 21.0, "N": 15.9, "S": 19.7, "Cl": 32.8}}, "ground_state": {"method": "r²SCAN+rVV10", "program": "our DFT code", "energy_above_hull_meV_per_atom": 232, "magnetic_order": "none"}, "notes_on_the_results": {"notes": ["The basins leave out 2% of the cell, where the density is under 0.001 electrons per bohr³.", "The remaining notes are on the crystal's structure and ground state.", "Spin–orbit coupling narrows the gap in r²SCAN+rVV10 little, if at all. In our tests on such compounds of Pb, Bi or Po, that gap was typically 20 to 30% narrower than HSE06's, which may itself be too wide."]}, "run_times": {"this_property": ["Our DFT code, r²SCAN+rVV10 single point with Bader charges (24 atoms, 80 k-points): 28 s on 16 vCPUs (AMD EPYC)."]}}